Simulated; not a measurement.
{"formula": "Yb2Se3", "space_group": "Fddd", "property": "optical response and colour of a metal", "method": {"name": "r²SCAN+rVV10", "program": "dft", "known_error": "In our tests on 21 metals, its reflectance near 633 nm missed the measured one by 4 percentage points in the median, but by 19 to 28 in copper, TiN and AuAl₂, and in an earlier test by 38 in VN."}, "notes": ["The spectrum is that of independent particles, without local fields or spin–orbit coupling. The free electrons' damping isn't calculated, but taken as 0.1 eV. The transitions between bands are smeared by 0.1 eV, and their lifetimes, which would smooth peaks and dips, are left out.", "A reflectance is a flat surface's at normal incidence, and the colour is that of its mirror reflection in daylight. They and ε are means over polarisations. The film is free-standing and has that mean ε, and the sunlight is AM1.5G. The sphere is far smaller than the wavelength, and a value for a range is a mean over photon energy. The dip is the lowest clear local minimum from 390 to 750 nm, and its place is only rough.", "These are the figures of the magnetic order that is given, and can change much with that order. The plasma energy and colour can be far off if the moments are false. Correlation, which makes the electrons of a narrow f band heavier, is left out, so the real plasma energies are probably lower. r²SCAN+rVV10 misplaces the f levels of Yb, so the transitions from or to them are unreliable.", "The lowest plasmon is taken as the first energy at which ε₁ rises through zero with an ε₂ under 2, or under 5 if that zero is sharp. The strongest peak of energy loss can lie far higher. Over 8 eV ε₁ often grazes zero, so the plasmon can be many eV wide, and another zero could have counted. Its energy hasn't been tested against measurement.", "The remaining notes are on the crystal's structure and ground state.", "A real form can lie above another if it is made at high pressure or temperature. DFT can also misrank two forms, as r²SCAN puts rutile above anatase, and hcp Co above bcc.", "r²SCAN binds trivalent Yb too weakly, by about 0.6 eV for each Yb atom beyond its usual error, and divalent YbCl₂ by 0.4, in our tests against measurement. It also puts Yb's filled 4f levels too high, which narrows the gap of a compound of divalent Yb or closes it.", "r²SCAN+rVV10 can give a metal moments that are too large, or that the real one lacks, and can choose the wrong order."], "caution": "The crystal's structure or ground state is in some doubt; see the notes after the results.", "structure": {"origin_choice": 2, "cell": {"a": 8.013, "b": 11.293, "c": 24.292}, "sites": [["Yb", "16g", 0.125, 0.125, 0.0407], ["Yb", "16g", 0.125, 0.125, 0.3779], ["Se", "16e", 0.3679, 0.125, 0.125], ["Se", "32h", 0.1167, 0.3731, 0.2066]], "relaxed_in": "r²SCAN+rVV10", "starting_structure": "a measured one from the Crystallography Open Database"}, "values": {"unscreened_plasma_energy_of_free_electrons_eV": 0.96, "least_unscreened_plasma_energy_over_polarisations_eV": 0.71, "polarisation_of_plasmon_and_onset": "along c", "lowest_plasmon_eV": 16.06, "interband_onset_eV": null, "reflectance_percent": {"450 nm": 20, "550 nm": 12, "633 nm": 11, "650 nm": 10}, "permittivity_at_633_nm": {"ε1": 3.2, "ε2": 1.5}, "dip_in_reflectance": {"wavelength_nm": 690, "reflectance_percent": 9}, "interband_ε2": {"0.5 eV": 28, "0.75 eV": 16, "1 eV": 9.4, "1.25 eV": 5.2, "1.5 eV": 3.3, "2 eV": 1.4, "3 eV": 2.5, "5 eV": 4.2}, "colour_CIELAB": {"L*": 42, "a*": 3, "b*": -16, "C*": 17}, "sunlight_absorbed_by_an_opaque_piece_percent": 75, "daylight_through_a_10_nm_film_percent": 88, "width_of_hyperbolic_range_eV": 0.0, "absorption_of_a_small_sphere_in_water_um2_per_um3": {"400 to 700 nm": 4.3, "700 to 1350 nm": 15}, "mean_interband_ε2_from_800_to_2500_nm": 11}, "ground_state": {"method": "r²SCAN+rVV10", "program": "dft", "energy_above_hull_meV_per_atom": 93, "magnetic_order": "antiferromagnetic", "kind_of_order_is_decided_in_this_method": false}, "notes_on_the_results": {"notes": ["The DFT code found the electrons' ground state again for the spectrum, with its own PAW datasets, at the structure that an earlier build had relaxed. The spectrum's ε₁ includes, at each photon energy, the part from the empty bands above those that are summed, and from the atoms' cores where their datasets allow that.", "The free electrons' plasma energy is 0.96 eV (0.7 along a, 0.7 along b and 1.3 along c). The plasmon is given for light polarised along c, where the crystal conducts best. That polarisation's ε₁ first rises through zero at 0.21 eV, but with an ε₂ of 44 that is too damped to count as a plasmon. The lowest zero that is sharp, or has little loss, is the plasmon at 16.06 eV.", "Up to 8 eV, the mean ε₂ of the transitions between bands has a local peak of 5.0 at 3.8 eV. For light polarised along c, the ε₂ of the transitions between bands is already over 1 at 0.3 eV, the lowest energy that is looked at, so no onset is given. But it falls under 1 higher up. Counting only energies below 5 eV, it stays there longest from 2.19 eV, and that stretch ends at 2.94 eV. A clear window, in which it stays under 1 just above the plasmon, is looked for only where the plasmon lies under 5 eV.", "At 633 nm, depending on the polarisation, it reflects 12% along a, 9% along b and 11% along c, a contrast of 2 points by the unrounded values.", "Between 0.5 and 5 eV, a small sphere of it in water absorbs with its most prominent peak at 1.29 eV, where its cross-section for each volume is 19 μm² per μm³ and ε is −1.2 + 5.9i for the polarisation that absorbs most. By 5 eV that cross-section has risen further, to 25. The sphere's plasmon needs ε₁ near −3.5 and a small ε₂.", "From 0.43 eV to 0.89 eV, ε₁ is negative for one polarisation and positive for another, and that is the widest of several such stretches. But to count as hyperbolic it has to be larger in size than ε₂ in both, and no such range is 0.05 eV wide. Within that stretch it comes nearest at 0.55 eV, where ε is 6.1 + 23i along a, 4.3 + 28i along b and −6.5 + 27i along c.", "The remaining notes are on the crystal's structure and ground state.", "Another structure of this formula, one built by analogy with a form of Dy₂Se₃, in space group Pnma, lies 18 meV per atom below the crystal.", "The magnetic order is undecided, since the lowest states are too close to rank with confidence.", "With an open 4f shell on Yb, the crystal may really have a gap: in our tests r²SCAN left none in NaYbS₂, to which HSE06 gave 2.2 eV."]}, "run_times": {"this_property": ["r²SCAN+rVV10 single point with independent-particle optics (20 atoms, 144 k-points, 190 empty bands, k·p interpolation between the k-points, spin-polarised): 32 min on 16 vCPUs (Intel Xeon)."]}}